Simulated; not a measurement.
{"formula": "LaCuGa5", "space_group": "P4/mmm", "property": "electric field gradients and quadrupole couplings", "method": {"name": "r²SCAN", "program": "dft", "known_error": "In our tests on 74 crystals, 83 quadrupole couplings of various elements lay typically 10% from the measured ones, and within 25% four times in five, though small ones can be far off."}, "notes": ["The gradients are for atoms at rest. Vzz is the tensor's principal value of largest size. A coupling is the size of eQVzz/h, for the isotope's tabulated quadrupole moment Q (Stone, IAEA, INDC(NDS)-0833, 2021). A site's number counts its element's sites in the structure's order."], "caution": "Some of these results are doubtful; see the notes after them.", "values": {"sites": {"La": {"Vzz_1e21_V_per_m2": 1.67, "asymmetry": 0.0, "isotope": "139La", "quadrupole_coupling_size_MHz": 8.31, "highest_NQR_line_MHz": 1.78}, "Cu": {"Vzz_1e21_V_per_m2": -0.82, "asymmetry": 0.0, "Vzz_axis": "along c", "isotope": "63Cu", "quadrupole_coupling_size_MHz": 4.35, "highest_NQR_line_MHz": 2.18}, "Ga1": {"Vzz_1e21_V_per_m2": 5.78, "asymmetry": 0.0, "isotope": "69Ga", "quadrupole_coupling_size_MHz": 23.9, "highest_NQR_line_MHz": 12.0}, "Ga2": {"Vzz_1e21_V_per_m2": 10.2, "asymmetry": 0.16, "isotope": "69Ga", "quadrupole_coupling_size_MHz": 42.0, "highest_NQR_line_MHz": 21.1}}}, "structure": {"cell": {"a": 4.409, "c": 6.98}, "sites": [["La", "1a", 0, 0, 0], ["Cu", "1b", 0, 0, 0.5], ["Ga", "1c", 0.5, 0.5, 0], ["Ga", "4i", 0, 0.5, 0.3121]], "relaxed_in": "r²SCAN", "starting_structure": "a calculated one from the Alexandria database"}, "ground_state": {"method": "r²SCAN", "program": "dft", "energy_above_hull_meV_per_atom": 160, "magnetic_order": "none"}, "notes_on_the_results": {"notes": ["By Löwdin's projections, Cu's d orbitals hold 9.65 electrons, and dxy + dx²−y² − (dxz + dyz)/2 − dz² is −0.02, with z along the axis of Vzz. These counts move charge from anions to cations, so they compare only between sites with like neighbours, and to about 0.03 electron. A positive imbalance makes Vzz more positive, but uneven p orbitals, which aren't counted, often outweigh it.", "At La, Ga1 and Ga2, a coarser mesh of k-points may change the gradient by up to a quarter, or by 0.04 × 10²¹ V/m² where it is small."]}, "run_times": {"this_property": ["r²SCAN single point with electric field gradients (7 atoms, 2,704 k-points): 20 s on 16 vCPUs (Intel Xeon).", "r²SCAN single point with electric field gradients (7 atoms, 1,400 k-points): 42 s on 4 vCPUs (Intel Xeon).", "r²SCAN single point (7 atoms, 640 k-points): 37 s on 4 vCPUs (Intel Xeon).", "Together these used 11 vCPU-minutes."]}}